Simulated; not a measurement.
{"formula": "KCu4AsS4", "space_group": "P2_1", "property": "point defect", "of": {"defect": "Cu vacancy", "site": ["Cu", "2a", 0.1347, 0.4907, 0.3889]}, "method": {"name": "HSE06 supercell at one k-point, with the atoms held where r²SCAN left them after a search in PBEsol, and corrected for its size", "program": "VASP 6.6.1, with our DFT code for the band gap and the permittivities, and pydefect 0.10.1 for the correction"}, "notes": ["A shallow level's depth isn't the hybrid's own, since the model takes its mass and permittivity from the study in r²SCAN.", "The remaining notes are on the crystal's structure and ground state.", "r²SCAN puts Cu's and Ag's filled d levels too high, so such a compound's gap is typically 0.6 to 1.1 eV too narrow, and can close."], "caution": "Some of these results are doubtful; see the notes after them.", "structure": {"cell": {"a": 6.498, "b": 6.388, "c": 9.571, "beta": 102.97}, "sites": [["K", "2a", 0.1749, 0, 0.1363], ["Cu", "2a", 0.1347, 0.4907, 0.3889], ["Cu", "2a", 0.2065, 0.143, 0.5462], ["Cu", "2a", 0.4242, 0.1156, 0.8739], ["Cu", "2a", 0.48, 0.8543, 0.514], ["As", "2a", 0.3014, 0.6392, 0.7474], ["S", "2a", 0.0375, 0.4421, 0.6017], ["S", "2a", 0.1138, 0.9059, 0.8082], ["S", "2a", 0.3438, 0.4379, 0.9481], ["S", "2a", 0.4391, 0.622, 0.341]], "relaxed_in": "r²SCAN", "starting_structure": "a measured one from the Crystallography Open Database"}, "values": {"host_band_gap_eV": 2.25, "stable_charges": [0, -1], "transition_levels": [{"charges": "0/-1", "above_valence_band_eV": 0.13, "below_conduction_band_eV": 2.12, "kind": "shallow acceptor"}]}, "ground_state": {"method": "r²SCAN", "program": "our DFT code", "energy_above_hull_meV_per_atom": 21, "magnetic_order": "none"}, "notes_on_the_results": {"notes": ["Charges from +1 to −1 were calculated, in a supercell of 80 atoms whose images lie 12.1 Å apart. There, at one mean-value k-point, away from Γ, VASP relaxed ten defect structures with PBEsol, and then, with r²SCAN, the best at each charge that the defect held. A relaxation stops, often at its first step in the second functional, once it is predicted to gain under 4 meV more in the first or 8 meV in the second, and that gain is counted. One that runs out of steps may have up to 50 meV left. The size correction (after Kumagai and Oba) uses a static permittivity of 9.0 to 13.6 by axis. Of three sites it is on the one that is lowest at a charge of −1, by 0.03 and 0.25 eV in PBEsol. Its other charges were started only there, and on another site its levels may differ. Of the four sites that Cu has, only three were calculated.", "VASP then ran HSE06 on two of the defect's structures and on the perfect cell, with the atoms held. Those are the states that were stable in r²SCAN or might become so, and the hybrid hasn't tested any other charge. The valence-band top is the perfect cell's highest level, moved by r²SCAN's step from its k-point to the true top, and the gap of 2.2 eV is HSE06's by our DFT code.", "As the Fermi level rises through the gap, the defect's charge goes from 0 to −1. (0/−1) is shallow: no deeper state of its hole was found, and a hydrogen-like model with a calculated band mass of 1.2 free-electron masses binds it by roughly 0.13 eV. No positive state was found to be stable in the gap.", "Counting from the valence-band top, the study from r²SCAN's energies, in the same gap, has (0/−1) shallow, about 0.13 eV from the valence-band top by a hydrogen-like model.", "At a charge of −1, its 3 nearest S (at first 2.26 to 2.29 Å away) move by under 0.05 Å on average, and its 3 nearest Cu (at first 2.62 to 2.66 Å away) move by up to 0.3 Å inwards.", "In HSE06 some of the charge is in a band at a charge of 0, so that state is left out.", "These further numbers aren't settled. A state at a charge of 0 isn't counted, since some of the charge is in a band. If it is counted, then by HSE06's own states, at 0 and −1, (0/−1) lies 0.21 eV above the valence-band top. The energy of so spread a hole depends on the cell. At its one k-point, the perfect crystal's highest filled level lies 0.08 eV below the valence-band top, and the hole gains up to 0.08 eV by exchange with itself."], "on_the_method": {"known_error": "This sort of defect wasn't checked systematically, but donors' levels deeper than 0.1 eV were 0.3 eV from measured ones on average, and anion vacancies' 0.5 eV."}}, "run_times": {"this_property": ["Our DFT code, r²SCAN single point (20 atoms, 24 k-points): 24 s on 4 vCPUs (AMD EPYC).", "Our DFT code, HSE06 single point with band energies (20 atoms, 48 k-points, bands at 4 k-points): 4.7 min on 32 vCPUs (AMD EPYC).", "Our DFT code, r²SCAN single point with band energies (20 atoms, 48 k-points, bands at 4 k-points): 16 s on 4 vCPUs (AMD EPYC).", "Our DFT code, r²SCAN DFPT Γ-point phonons, permittivity and Born charges with their ground state (20 atoms, 60 k-points, further k-points of its own for the field's response): 3.3 min on 16 vCPUs (AMD EPYC).", "pydefect, finite-size charge corrections, 10 runs: 2 to 4 s each on 4 vCPUs, summing to 26 s.", "Its runs, timed or not, include those on the perfect crystal, and the semilocal search for the defect's structures."]}}